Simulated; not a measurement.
{"film": "amorphous SiBCN with 8% H", "gas": "HF", "method": "Plane-wave PAW DFT in VASP 6.6.1, at Γ, in fixed periodic cells with one neutral molecule or atom of the gas. The learned potential PET-MAD-S 1.6, with D3, proposed the sites and paths, and chose the optimiser's steps. Any structure here was then relaxed on r²SCAN+rVV10's own forces, with a cutoff of 400 eV and VASP's standard PAW datasets for most non-metals. Those settings also gave the vibrations, and leave multiple bonds such as N₂'s about 1% too long. Energies are single points at those structures, with more accurate datasets and a cutoff of 600 eV, in r²SCAN+rVV10, rev-vdW-DF2, PBE0-D3(BJ) and r²SCAN. The last lacks long-range dispersion, and any of them may prefer another site or path than the first's. Spin is assumed to be absent. Energies have no zero-point or thermal term, unless they say so.", "cells": "The film is modelled by 5 periodic cells, with no surface, which were chosen from 12 for a low energy and a wide gap. Each was built from chosen groups, with no dangling bond, by Wooten, Winer and Weaire's bond switching on our own rough springs, at a chosen 2.3 g/cm³, so its chemistry is assumed, and a deposited film has more defects. The learned potential PET-MAD-S 1.6 then relaxed each, with or without a brief anneal, and kept whichever of 20 or more local disturbances lowered it, and r²SCAN+rVV10 relaxed it to zero stress. Relaxing them broke a few bonds in four of the five, so their gaps may be those of defects. This case tried 5 of them, with their atoms relaxed again in VASP.", "check_against_measurements": "This case has no verdict of its own. r²SCAN+rVV10's medians, with zero-point energy, were compared with measurements by marks that were set beforehand. For He, Ne, H₂, O₂, Ar and N₂ in plain, melt-quenched amorphous SiO₂ they're 0.07 eV from silica glass's heats of solution on average, and five bind too strongly. That passes the mark of 0.1 eV, but is 64% of their mean size, so it shows little more than that they're small. SiO₂ of ordinary density that was built by bond switching does the same.", "known_errors": "These are in r²SCAN+rVV10, with percentages of the values' mean size. A case's cells scatter by 0.12 eV (33%) on average, as a standard deviation, so a median of five is itself rough. In cells of 22 films, nearly all of light elements, eight k-points, relaxing at the final settings, or single points in a second code (our DFT code) each moved the value by at most 0.006 eV (under 2%) on average, as did eight copies of the cell with one molecule, in the learned potential. A harder search from another seed found a site more than 0.05 eV lower in 1 of 30 cells, by 0.38 eV (57% of that one).", "film_alone": {"atoms_in_a_cell": {"Si": 28, "B": 24, "N": 54, "C": 8, "H": 10}, "density_g_per_cm3": 2.39, "median_gap_at_Γ_eV": {"r²SCAN+rVV10": 2.67, "rev-vdW-DF2": 2.27, "PBE0-D3(BJ)": 4.09, "r²SCAN": 2.69}}, "definitions": "A cell's energy of solution is that of moving one molecule or atom from the vacuum to the lowest site found in that cell, and is negative where it binds. The gas has to stay whole, with no new covalent bond, though it may bind to a metal's ion, and H₂O, NH₃, HF and H₂ to any cation. The potential relaxed it from dozens of starts in each cell, and r²SCAN+rVV10 from the lowest few of those. A real film also has rare sites that cells so small lack, which could hold the first of a gas more tightly. The gas's vibrations are harmonic, with the film held. One whose force constant is negative or under 0.05 eV/Å² is listed as soft, and is raised to that wherever it's used. The film's strain energy is that of its atoms as they stand, with the gas taken away, minus the relaxed film's. Two of the film's atoms count as bonded up to 0.33 Å beyond their covalent radii's sum, but not a metal to a metal, Si or Ge, nor two cations that only share an edge. A bond is listed as broken or made only if their distance also changes by more than 0.5 Å.", "cells_with_a_value": 5, "doubts": ["Some of these results are doubtful; see the notes after them."], "free_gas_in_r²SCAN+rVV10": {"bonds_Å": [0.929], "wavenumbers_per_cm": [4100]}, "median_energy_of_solution_eV": {"r²SCAN+rVV10": -0.78, "rev-vdW-DF2": -0.72, "PBE0-D3(BJ)": -0.69, "r²SCAN": -0.63}, "methods_with_dispersion_agree": {"on_the_sign": true, "spread_eV": 0.09, "as_a_percent_of_r²SCAN+rVV10's": 12}, "r²SCAN+rVV10's_median_with_the_gas's_zero-point_energy_eV": -0.72, "by_cell": {"cell 1": {"energy_above_the_free_gas_eV": {"r²SCAN+rVV10": -0.88, "rev-vdW-DF2": -0.81, "PBE0-D3(BJ)": -0.75, "r²SCAN": -0.7}, "r²SCAN+rVV10": {"zero-point_energy_above_the_free_gas's_eV": 0.06, "gas's_wavenumbers_per_cm": [70, 100, 230, 970, 1010, 2710], "gas's_bonds_Å": [0.993], "nearest_contacts_Å": "H···N 1.60, H···B 2.51, H···B 2.51, H···B 2.64, F···B 2.87, H···B 2.97", "gas's_Bader_charge": -0.1, "from_its_centre_to_the_untouched_film's_nearest_atom_Å": 2.58, "film's_largest_move_Å": "H 0.15", "film's_strain_energy_eV": 0.07, "film's_bonds_changed": "none", "gas's_atoms_from_its_centre_Å": "F -0.03 0.03 0.02; H 0.62 -0.57 -0.42", "film's_atoms_within_4_Å_of_that_centre": "N 1.75 -1.41 -1.18; B -2.09 -0.51 -1.91; H 0.07 -2.24 2.13; B 1.68 1.72 -1.98; N -1.10 -0.56 -2.93; N -2.73 0.76 -1.55; N -2.44 -1.80 -1.21; N 1.09 -2.29 2.07; B 2.17 -0.56 -2.39; B 2.86 -1.67 -0.16; N 2.76 1.53 -1.05; H -0.39 -0.61 3.29; B 1.61 -1.12 2.86; C 1.48 0.67 -3.10; B -3.00 -1.82 0.11; B 1.49 -2.85 -1.44; N 0.57 -0.32 3.50; N -3.48 -0.58 0.72; H -0.80 -1.49 -3.22; Si -0.28 0.80 -3.55; N 1.60 3.15 1.04; N 0.54 -3.63 -0.62; N 3.70 -0.60 0.31; N 1.09 3.07 -2.01; Si -3.76 0.83 -0.23; B 1.19 2.88 2.29"}}, "cell 2": {"energy_above_the_free_gas_eV": {"r²SCAN+rVV10": -0.91, "rev-vdW-DF2": -0.84, "PBE0-D3(BJ)": -0.82, "r²SCAN": -0.76}, "r²SCAN+rVV10": {"zero-point_energy_above_the_free_gas's_eV": 0.05, "gas's_wavenumbers_per_cm": [50, 70, 270, 1030, 1070, 2430], "gas's_bonds_Å": [1.008], "nearest_contacts_Å": "H···N 1.53, F···H 2.57, F···H 2.68, H···Si 2.69, H···Si 2.82, F···H 2.85", "gas's_Bader_charge": -0.11, "from_its_centre_to_the_untouched_film's_nearest_atom_Å": 2.51, "film's_largest_move_Å": "H 0.10", "film's_strain_energy_eV": 0.09, "film's_bonds_changed": "none", "gas's_atoms_from_its_centre_Å": "F -0.01 -0.03 0.04; H 0.19 0.48 -0.81", "film's_atoms_within_4_Å_of_that_centre": "N 0.58 1.18 -2.12; H -1.63 -1.96 -0.43; H 1.91 1.01 1.61; H 1.60 -2.27 0.76; N 0.31 -1.54 2.45; N -1.77 -2.63 0.33; Si -1.32 -2.20 1.98; N 1.69 1.22 2.58; Si 0.67 -0.06 3.29; N 2.38 -1.06 -2.18; Si -0.53 0.51 -3.40; Si 2.35 0.65 -2.61; N -2.12 0.93 -2.74; N 2.28 -2.87 0.29; Si 0.15 2.94 -2.26; N -0.81 0.63 3.71; Si 3.13 -2.21 -1.04; N -0.28 3.87 -0.87"}}, "cell 3": {"energy_above_the_free_gas_eV": {"r²SCAN+rVV10": -0.71, "rev-vdW-DF2": -0.66, "PBE0-D3(BJ)": -0.62, "r²SCAN": -0.56}, "r²SCAN+rVV10": {"zero-point_energy_above_the_free_gas's_eV": 0.07, "gas's_wavenumbers_per_cm": [70, 120, 220, 910, 980, 2850], "gas's_bonds_Å": [0.985], "nearest_contacts_Å": "H···N 1.63, F···H 1.97, H···B 2.42, H···B 2.46, F···H 2.64, H···Si 2.78", "gas's_Bader_charge": -0.09, "from_its_centre_to_the_untouched_film's_nearest_atom_Å": 2.08, "film's_largest_move_Å": "H 0.26", "film's_strain_energy_eV": 0.1, "film's_bonds_changed": "none", "gas's_atoms_from_its_centre_Å": "F -0.04 -0.01 0.03; H 0.74 0.17 -0.55", "film's_atoms_within_4_Å_of_that_centre": "H -1.11 1.14 -1.15; N 1.88 0.65 -1.60; H -0.89 2.28 1.03; N -1.71 1.89 -1.49; H -0.53 -1.25 -2.80; N 0.58 2.93 -1.02; B 1.72 2.13 -1.58; B 3.16 0.16 -1.00; N -0.35 -0.39 -3.32; N 3.41 0.59 0.35; Si 1.35 0.06 -3.26; N -1.34 3.00 1.58; N 2.36 -2.89 -1.06; N 2.78 -0.94 2.61; B 2.70 -2.84 0.36; Si -0.91 3.36 -1.92"}}, "cell 4": {"energy_above_the_free_gas_eV": {"r²SCAN+rVV10": -0.78, "rev-vdW-DF2": -0.72, "PBE0-D3(BJ)": -0.65, "r²SCAN": -0.6}, "r²SCAN+rVV10": {"zero-point_energy_above_the_free_gas's_eV": 0.06, "gas's_wavenumbers_per_cm": [90, 110, 200, 830, 930, 2980], "gas's_bonds_Å": [0.979], "nearest_contacts_Å": "H···N 1.70, H···B 2.36, F···H 2.50, H···B 2.60, H···N 2.63, H···Si 2.66", "gas's_Bader_charge": -0.08, "from_its_centre_to_the_untouched_film's_nearest_atom_Å": 2.56, "film's_largest_move_Å": "H 0.11", "film's_strain_energy_eV": 0.1, "film's_bonds_changed": "none", "gas's_atoms_from_its_centre_Å": "F 0.00 -0.04 0.03; H -0.02 0.72 -0.59", "film's_atoms_within_4_Å_of_that_centre": "H 1.18 1.19 1.86; N 0.14 2.15 -1.50; H -1.35 -2.26 -0.59; B -1.46 2.11 1.07; H 1.64 -0.44 2.59; N -1.91 1.30 2.12; B 1.10 1.60 -2.46; N 0.96 0.26 -2.99; N -0.27 2.95 1.17; N -2.28 2.24 -0.08; N 0.96 1.09 2.85; N -1.67 0.48 -2.76; N -0.60 -2.34 2.22; Si 0.68 3.26 -0.24; Si -0.70 0.95 3.22; B -0.45 -0.07 -3.42; N 2.21 -1.30 2.43; Si 1.08 -2.52 2.25; Si -1.28 2.18 -2.54; N -1.27 -3.28 -0.71; B -1.65 -1.60 2.76; N 2.37 2.90 -0.38; N 1.29 -3.45 0.86; N -3.70 -0.36 0.79; B -3.80 -0.09 -0.68; H -0.58 -2.77 -2.64; H 3.63 -0.79 -1.10; Si 0.38 -3.89 -0.54; N -1.34 -0.53 3.72"}}, "cell 5": {"energy_above_the_free_gas_eV": {"r²SCAN+rVV10": -0.78, "rev-vdW-DF2": -0.7, "PBE0-D3(BJ)": -0.69, "r²SCAN": -0.63}, "r²SCAN+rVV10": {"zero-point_energy_above_the_free_gas's_eV": 0.05, "gas's_wavenumbers_per_cm": [110, 180, 260, 1060, 1160, 2200], "gas's_bonds_Å": [1.023], "nearest_contacts_Å": "H···N 1.51, F···H 1.90, H···H 1.95, F···H 1.99, H···B 2.23, H···Si 2.76", "gas's_Bader_charge": -0.11, "from_its_centre_to_the_untouched_film's_nearest_atom_Å": 1.91, "film's_largest_move_Å": "H 0.29", "film's_strain_energy_eV": 0.15, "film's_bonds_changed": "none", "gas's_atoms_from_its_centre_Å": "F 0.01 0.02 -0.04; H -0.27 -0.42 0.84", "film's_atoms_within_4_Å_of_that_centre": "H -1.83 -0.05 -0.49; H 0.69 1.79 0.57; N -0.56 -0.93 2.23; H -0.79 -0.04 2.67; H -1.24 0.97 -2.36; N 1.10 2.24 1.41; N -2.74 -0.41 -0.80; B 0.82 -1.40 2.52; Si 2.23 1.14 2.09; N 1.93 -0.49 2.66; N 3.38 0.50 0.66; N -1.31 -3.22 0.96; Si -1.89 -2.13 2.26; N -2.13 0.87 -2.86; H -2.56 -2.05 -1.75; N -0.34 3.70 -0.34; B -3.06 0.03 -2.14; N -2.90 2.64 0.14; N 1.02 -2.84 2.61"}}}, "notes_on_the_results": {"doubts": ["The gas broke up or bonded to the film in 229 of the learned potential's 750 relaxations to a site, and in r²SCAN+rVV10's runs at 3 of 17 sites. Those runs are left out. Many starts force it into tight places, so that share isn't a likelihood. Such a reaction could hold it more tightly, or carry it through in another form."]}, "run_times": ["r²SCAN+rVV10 relaxation and vibrations of the free gas, in VASP (2 atoms): 341 s on 16 vCPUs (Intel Xeon).", "single points in r²SCAN+rVV10, then rev-vdW-DF2, then r²SCAN, then PBE0-D3(BJ), in VASP, 14 runs (2 to 126 atoms): 238 to 1,438 s each on 16 vCPUs (AMD EPYC, Intel Xeon).", "r²SCAN+rVV10 relaxation of the film alone, in VASP, 6 runs (124 atoms): 172 to 459 s each on 16 vCPUs (AMD EPYC, Intel Xeon).", "the search for sites and paths with the learned potential PET-MAD-S 1.6, 5 runs (126 atoms): 1,233 to 4,362 s each on 16 vCPUs (AMD EPYC).", "r²SCAN+rVV10 relaxation of the gas at a site, in VASP, 17 runs (126 atoms): 175 to 932 s each on 16 vCPUs (AMD EPYC, Intel Xeon).", "r²SCAN+rVV10 search for the saddle at a top, in VASP, 11 runs (126 atoms): 266 to 1,790 s each on 16 vCPUs (AMD EPYC, Intel Xeon).", "r²SCAN+rVV10 relaxations from both sides of the highest top, in VASP, 3 runs (126 atoms): 661 to 870 s each on 16 vCPUs (AMD EPYC, Intel Xeon).", "single points in r²SCAN+rVV10, in VASP, 8 runs (124 atoms): 155 to 362 s each on 16 vCPUs (AMD EPYC, Intel Xeon).", "r²SCAN+rVV10 vibrations of the gas in the held film, in VASP, 8 runs (126 atoms): 573 to 844 s each on 16 vCPUs (AMD EPYC, Intel Xeon)."]}